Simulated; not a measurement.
{"formula": "Si3N4", "crystal": "β-Si3N4", "space_group": "P6_3/m", "property": "how much a point defect lowers the lattice thermal conductivity", "of": {"defect": "O between the atoms", "charge": -2, "unpaired_electrons": 0, "masses_amu": {"O": 16.0}, "1e20_per_cm3_as_percent_of_the_atoms": 0.1}, "series": ["Defects between the atoms in β-Si3N4, at a charge of −2, as scatterers of heat", "O between the atoms in β-Si3N4, at each charge, as a scatterer of heat", "O between the atoms in different crystals, at a charge of −2, as a scatterer of heat"], "method": {"programs": "VASP 6.6.1 for the forces, phono3py 4.13 for three-phonon scattering and the Boltzmann equation, FourPhonon 1.3 for four-phonon scattering, and our own scripts for the sum over the three lowest branches, isotope scattering (by Tamura's formula), relaxations, force constants and T-matrix", "steps": ["The defect's spin and starting structure were taken from a separate search of ours in VASP, among several structures. ", "It was relaxed in r²SCAN in supercells of 84 and 210 sites, and from r²SCAN's structure in HSE06 and in PBEsol in 84, each at that method's own lattice constants, in a uniform background charge. Its distances and stretching constants are given for the large supercell in r²SCAN, and for the small one in the other two.", "In each of those, force constants were calculated for the guest and its first neighbours, and for any far-moved or spin-bearing atoms and their neighbours, by moves of ±0.02 Å, with symmetry used for equivalent atoms. In r²SCAN's small supercell that was done for the nearest 15 atoms, out to about the second neighbours, and every method takes the outer ones' part from there. HSE06 and PBEsol take the change from the small supercell to the large one from r²SCAN. Further out, to about 9 Å, the change in the force constants comes from the defect's strain and the pure crystal's third-order constants.", "Each phonon's rate of scattering is the T-matrix's, which holds to all orders for one defect in an endless crystal (after Mingo and others, 2010). It's averaged over the defect's orientations, multiplied by the concentration, and added to the phonon's other rates. A rate that is given for a frequency is a weighted mean over the phonons within about 12% of it, each scaled to it as the fourth power (or within about 20% and as the square, for the pure crystal's). So near a sharp resonance it can be far from the rate at that very frequency. Mass and bonds interfere, so their separate parts don't add up to the whole. A resonance here is a frequency at which one scattering channel's phase shift rises through an odd multiple of π/2, where that channel scatters as strongly as it can. It may be sharp or very broad, and is counted only if the shift goes on by at least 0.1π before it falls back. The shifts are found with the crystal's spectrum smoothed over about 0.2% of its highest frequency, so a resonance that needs a sharper feature of that spectrum, such as a flat band's edge, isn't counted. In 200 tests on coarser grids of frequencies and wavevectors, 96% gave the same result within 3%. In the others the lowest resonance moved by up to 60%, or was found on only one grid.", "The pure crystal was relaxed in each method, at 0 K and with no thermal expansion. HSE06's was relaxed in r²SCAN with the hybrid's change in the forces and stress added, as found in a supercell of 84 atoms.", "Its harmonic force constants come from moving each atom by ±0.02 Å, in r²SCAN in a supercell of 210 atoms. HSE06's and PBEsol's are those, plus the method's own difference from r²SCAN in 84 atoms. Each supercell has one k-point, away from Γ, and a cutoff of 420 eV. The dipoles' long-range part has VASP's Born charges in PBEsol, and the electronic permittivity in r²SCAN from our DFT code. It's multiplied by 1.01 in HSE06 and 0.93 in PBEsol, as fitted to their distant force constants.", "Its third- and fourth-order constants were fitted to the forces in small, randomly shaken supercells, in r²SCAN and in PBEsol. HSE06 has no fit of its own. It takes r²SCAN's, with the third order multiplied by 1.01, the ratio of the two methods' cubic forces in one shaken supercell.", "The conductivity is the lattice's alone, with three-phonon, four-phonon and natural isotope scattering, and is a mean over directions unless one is named. Relaxation times were summed over a mesh of 1,701 wavevectors, except in the three lowest branches, which our own script summed over 6,000 distinct ones that crowd towards Γ. There the three- and four-phonon rates are interpolated, with the three-phonon ones near Γ calculated on meshes two and four times as fine. For longer waves than were calculated, both are taken to fall as the square of the frequency. What the full solution of the Boltzmann equation adds to the relaxation times' result was taken from a mesh of 275 wavevectors, and the tunnelling between branches was added."], "known_error": "This method missed our pass mark against measurements at 300 K. For 11 impurities that give few free carriers, r²SCAN's added thermal resistivity is typically off by a factor of 1.6, either way, where the mark was 1.5. The worst three are off by 2.5 to 3, and the conductivity itself typically by 22%. Of 21 pairs of their samples that differ clearly, 15 are in the right order. A twelfth impurity gave no result. No interstitial is in that check. It's much worse for dopants that give free carriers. For five in Si, 3C-SiC and GaN, the measured added resistivity is typically four times r²SCAN's, and can be far more, probably because the carriers' own scattering is left out. So these values aren't those of a crystal with that many free carriers. The change in the force constants is cut off beyond the nearest atoms, in every method alike. Against r²SCAN's own forces for a frozen sound wave, on ten dopants, that put the bonds' part of the scattering off by about 10% in the middle of the acoustic band, and by a typical factor of 1.5 (2.7 at worst) at the lowest frequencies tested, either way. Against published calculations of 12 defects, r²SCAN's added resistivity is within 40% for nine. For three shallow dopants it's about two to four times smaller than theirs, which we haven't explained."}, "structure": {"host": {"sites_in_r²SCAN": [["Si", "6h", 0.1754, 0.406, 0.25], ["N", "2c", 0.3333, 0.6667, 0.25], ["N", "6h", 0.3303, 0.299, 0.25]], "starting_structure": "a measured one from the Crystallography Open Database"}, "the_guest's_place_in_r²SCAN_as_fractions_of_the_cell": [0.123, 0.014, 0.001], "nearby_atoms_in_r²SCAN_in_Å_from_the_guest_with_x_along_a_and_y_in_the_plane_of_a_and_b": [["O", 0.0, 0.0, 0.0], ["Si", 1.29, -1.05, 0.58], ["Si", 1.13, 1.2, -0.64], ["N", 2.06, -0.32, -0.88], ["N", 0.6, 2.19, 0.8], ["N", 0.17, -2.41, 0.73], ["N", 1.5, -0.24, 2.17], ["N", 0.46, 1.81, -2.17], ["Si", -1.06, 2.61, 0.75], ["Si", -0.66, -2.76, -0.73], ["N", -1.9, 2.12, -0.7], ["Si", 1.34, 1.5, 2.19], ["Si", 1.65, -1.27, -2.21], ["N", 0.18, -2.25, -2.18], ["N", -2.27, -2.08, -0.73], ["N", -3.29, 0.12, 0.73]]}, "notes": {"on all the methods": ["These values are for this defect alone, spread at random, with no clusters or precipitates. The higher concentrations may be far more than the crystal can dissolve.", "A charged defect comes with free carriers or with other defects that balance its charge, and their own scattering is left out, as is any heat that carriers conduct. For a shallow dopant, the free carriers can scatter more than the dopant does.", "The charge's pull on the ions is included only within the supercell. In 16 tests in r²SCAN, carrying it on to 11 Å by Coulomb's law typically raised the added resistivity by about 10% (from −4 to +21%), so it's probably a little low here, unless other charges screen that pull. The rates at the lowest frequencies typically rose by half, and at most nearly threefold, while some others fell. In 56 more tests it moved the lowest resonance by over 10% in about a tenth, and at most by a factor of two.", "Spin–orbit coupling is left out.", "In r²SCAN, the added resistivity at 1e20 per cm³ changes by 0.96% without the finest mesh of wavevectors, by relaxation times, and by 2% if the second neighbours' own force constants come from the strain alone.", "Our conductivity of pure β-Si3N4 is about twice the measured one in r²SCAN and HSE06, and 1.5 times in PBEsol. Li and others (1999) found 69 W/(m K) across c and 180 along it, in single grains of a ceramic, and Tatsumi, Togo and Tanaka (arXiv:1612.08480), who quote that, calculated nearly the same. We haven't explained the gap, though fresh force constants in PBEsol gave our own value again within 5%. So our conductivities, and the shares by which defects lower them, may be much too high.", "The pure crystal's own force constants and scattering rates were calculated once beforehand, in 600 core-hours, which the runs below leave out.", "VASP prints its BRMIX warning once in a charged cell's first, rough run, since that starts from neutral atoms' density. That one is harmless."]}, "run_times": ["r²SCAN relaxation in VASP (85 atoms): 375 s on 16 vCPUs (Intel Xeon).", "r²SCAN force constants in VASP, 3 runs (85 atoms): 307 to 1,335 s each on 16 vCPUs (AMD EPYC, Intel Xeon).", "the change in the force constants, and the supercell's stability, 4 runs: 1 to 2 s each on 4 vCPUs (AMD EPYC, Intel Xeon).", "r²SCAN relaxation in VASP (211 atoms): 1,062 s on 32 vCPUs (AMD EPYC).", "r²SCAN force constants in VASP, 7 runs (211 atoms): 809 to 1,786 s each on 32 vCPUs (AMD EPYC, Intel Xeon).", "the T-matrix, and the Boltzmann equation in phono3py, 3 runs: 144 to 155 s each on 16 vCPUs (AMD EPYC, Intel Xeon).", "the scattering's phase shifts, for any resonances, 3 runs: 67 to 75 s each on 16 vCPUs (AMD EPYC).", "HSE06 relaxation in VASP (85 atoms): 589 s on 16 vCPUs (AMD EPYC).", "HSE06 force constants in VASP, 4 runs (85 atoms): 891 to 2,341 s each on 16 vCPUs (AMD EPYC).", "PBEsol relaxation in VASP (85 atoms): 215 s on 16 vCPUs (AMD EPYC).", "PBEsol force constants in VASP (85 atoms): 1,072 s on 16 vCPUs (AMD EPYC)."]}